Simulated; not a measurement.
{"formula": "BaTa2O6", "space_group": "C2/m", "property": "elastic stiffness", "method": {"name": "r²SCAN, from the stresses under strains of about 1% with the atoms relaxed, at 0 K", "program": "dft", "known_error": "In our tests of r²SCAN on semiconductors and insulators without moments, the bulk modulus was typically 6% from the measured one (167 crystals), and the shear modulus 4%, mostly too high (57)."}, "notes": ["The constants are the independent ones, in Voigt's notation, with x along a and y in the plane of a and b.", "The first three moduli are a polycrystal's, as Hill's means of Reuss's and Voigt's bounds, and they give the sound speeds and the Debye temperature. The hydrostatic bulk modulus is a single crystal's, in the limit of zero pressure. The minimum conductivity is Cahill's estimate of what vibrations alone would carry in the same solid fully disordered, at high temperature, and isn't the crystal's.", "An elastically stable crystal can still have unstable vibrations.", "The values leave out spin–orbit coupling.", "The remaining notes are on the crystal's structure and ground state.", "In a wide-gap oxide of Ti, V, Nb, Ta, Mo or W, the gap in r²SCAN is typically 0 to 15% below the measured edge of absorption, by our tests."], "values": {"bulk_modulus_GPa": 94.5, "shear_modulus_GPa": 45.6, "young_modulus_GPa": 118, "poisson_ratio": 0.29, "elastically_stable": true, "elastic_constants_GPa": {"C11": 132, "C12": 70.8, "C13": 70.5, "C22": 240, "C23": 51.7, "C33": 146, "C44": 43.1, "C55": 53.7, "C66": 45.4, "C15": 32.7, "C25": 19.4, "C35": 4.5, "C46": 14.2}, "density_g_per_cm3": 7.01, "hydrostatic_bulk_modulus_GPa": 88.5, "bulk_modulus_bounds_GPa": [88.5, 100], "shear_modulus_bounds_GPa": [41.1, 50.1], "universal_anisotropy_index": 1.2, "bulk_over_shear_modulus": 2.07, "young_moduli_along_x_y_z_GPa": [74.6, 200, 104], "linear_compressibilities_along_x_y_z_per_TPa": [5.72, 2.09, 3.48], "longitudinal_sound_speed_km_per_s": 4.71, "transverse_sound_speed_km_per_s": 2.55, "mean_sound_speed_km_per_s": 2.85, "debye_temperature_K": 339, "minimum_lattice_thermal_conductivity_W_per_m_K": 0.87}, "measured": ["Measured on BaTa2O6 (hexagonal, P6/mmm): density 7.65 g/cm³ (experimental density)."], "structure": {"cell": {"a": 9.926, "b": 3.901, "c": 7.873, "beta": 112.29}, "sites": [["Ba", "2a", 0, 0, 0], ["Ta", "4i", 0.1729, 0, 0.6098], ["O", "4i", 0.0061, 0, 0.6636], ["O", "4i", 0.3028, 0, 0.4394], ["O", "4i", 0.3097, 0, 0.8426]], "relaxed_in": "r²SCAN", "starting_structure": "a calculated one from the Alexandria database"}, "ground_state": {"method": "r²SCAN", "program": "dft", "energy_above_hull_meV_per_atom": 66, "magnetic_order": "none"}, "notes_on_the_results": {"notes": ["The remaining notes are on the crystal's structure and ground state.", "The crystal lies 66 meV per atom above another structure of this formula, one built by analogy with a form of BaNb₂O₆, in space group Pbam."]}, "run_times": {"this_property": ["r²SCAN relaxation in a fixed cell for the elastic constants, 9 runs (9 atoms, 120 k-points): from 7 s to 15 s (both of those: 5 steps) on 16 vCPUs, summing to 94 s."]}}